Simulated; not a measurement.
{"material": "amorphous B₂Si₂O₇ on monolayer MoTe₂", "family": "amorphous insulators on monolayer channels", "design": {"channel": "MoTe2", "host": "Si", "guest": "B", "share": 0.5, "nitrogen": 0}, "what": "one periodic stack of amorphous B₂Si₂O₇ and monolayer MoTe₂, with two interfaces", "formula": "Mo12B30H8O109Si30Te24", "method": "A stack is periodic, with one perfect trigonal prismatic sheet of 12 formula units between the two faces of a film of the insulator. The film was melted and quenched alone by the learned potential PET-MAD, with every mass set to 25 u, and four hydrogens on each face, which extra anions balance (two H₂O in an oxide). Restraints kept it within 21 Å, the anions apart, and each hydrogen on an anion near its face. That potential, with D3's dispersion, laid the sheet on the film and set the stack's height. Then r²SCAN+rVV10 relaxed its atoms for up to about eight steps at Γ, and r²SCAN at one other k-point lined up the sheet and the film's middle by the potentials at their atoms. The insulator's edges are medians over 6 cells of the glass alone, which PET-MAD quenched and r²SCAN relaxed. They are from PBE0 with 1/ε∞ of exact exchange, in one snapshot of PET-MAD's zero-point and 300 K vibrations. The sheet is cut from the 2H crystal, as r²SCAN+rVV10 relaxes that. Its edges are the free sheet's in HSE06, each moved as spin–orbit coupling moves r²SCAN's. The code is our DFT code, but for the crystal, the spin–orbit shifts and the glass's ε∞, which are VASP's.", "check_against_measurements": {"summary": "This method failed its check, against 20 barriers for holes by photoemission on MoS₂ and WS₂ of one or more layers. A change of insulator was 1.31 eV off (root mean square), where 0.5 was allowed and predicting no change gives 1.28. The values were 1.0 eV off, and the worst, one each of TiO₂ and ZnO, 2.5 eV. Three changes of channel on silica were 0.95 eV off, against 0.57. Six conduction edges by internal photoemission were from 0.4 eV too low to 1.4 eV too high. These figures are from before hydrogen was tethered to the anions in the melt. The channel's gap, which the barrier for electrons subtracts, is unchecked, as are the density, the permittivity and the bonds.", "properties": {}}, "caveats": ["The barriers rest on the dipoles of the film's faces, which the potential and the assumed amount of hydrogen set, and the standard errors leave that out. The potential feels no long-range field, and nothing keeps a film unpolarised. So a stack's barriers are for the film's middle, between faces whose own can differ by 2 eV. An insulator that is grown on a sheet may meet it quite differently, and its screening of the sheet's gap isn't included.", "A stack has a gap if r²SCAN gives it over 0.3 eV at its one k-point. The others are averaged in, and the mean is unsound if they are the majority.", "By our own rule, a cell is partly crystallised if its cations' strongest Bragg peak is over half a perfect crystal's. Glassy ones have 0.15 to 0.4 of it, and some lie between.", "The hybrid's gaps of these glasses can miss those of real films by about 2 eV either way. Silica's is 9.9 eV against a measured 8.9 (Afanas'ev and Stesmans, 2000).", "The quick quench leaves defects in some films, such as molecules of water, or silicon with under four anions."], "against_photoemission": "This very pair wasn't compared. In the check's SiO₂ on multilayer MoTe₂, the insulator's conduction edge over the channel's valence edge is 0.28 eV below one group's measured value. This design may miss by another amount.", "this_stack": {"electron_barrier_ev": 3.074, "hole_barrier_ev": 5.976, "r2scan_gap_at_one_k_point_ev": 1.533}, "mean_of_all_stacks": {"electron_barrier_ev": 2.542, "hole_barrier_ev": 6.511, "percent_with_a_gap": 100.0}, "partly_crystallised": false, "strongest_bragg_peak_of_the_cations": 0.139, "closest_pair_across_without_hydrogen": {"atoms": "Te–O", "angstrom": 3.27}, "hydrogens_on_no_anion": 0, "oxygens_with_two_or_more_hydrogens": 1, "silicons_with_under_four_anions": 0, "quench_ps": 14.1, "structure_from_learned_potential": {"lattice_angstrom": [[12.271, 0.0, 0.0], [-6.135, 10.627, 0.0], [0.0, 0.0, 27.565]], "sites_fractional": [["Mo", 0.1914, 0.6716, 0.063], ["Te", 0.859, 0.3384, 0.9989], ["Te", 0.858, 0.3387, 0.1291], ["Mo", 0.3582, 0.0051, 0.0626], ["Te", 0.0239, 0.6715, 0.9981], ["Te", 0.0255, 0.6719, 0.1288], ["Mo", 0.1913, 0.1713, 0.0649], ["Te", 0.8584, 0.8394, 0.9986], ["Te", 0.8585, 0.8379, 0.1292], ["Mo", 0.3585, 0.5052, 0.0638], ["Te", 0.0252, 0.1714, 0.0], ["Te", 0.0249, 0.1721, 0.1302], ["Mo", 0.5253, 0.8382, 0.0627], ["Te", 0.1916, 0.504, 0.9986], ["Te", 0.1925, 0.5064, 0.1286], ["Mo", 0.5245, 0.3378, 0.0639], ["Te", 0.1904, 0.0057, 0.9983], ["Te", 0.193, 0.0041, 0.1285], ["Mo", 0.692, 0.6722, 0.0636], ["Te", 0.3563, 0.3363, 0.9997], ["Te", 0.3591, 0.3395, 0.1292], ["Mo", 0.8585, 0.0052, 0.0646], ["Te", 0.5247, 0.6703, 0.998], ["Te", 0.5254, 0.6727, 0.1285], ["Mo", 0.6914, 0.1722, 0.0638], ["Te", 0.3578, 0.8378, 0.9975], ["Te", 0.3594, 0.8384, 0.1271], ["Mo", 0.8583, 0.5051, 0.0638], ["Te", 0.5251, 0.1723, 0.998], ["Te", 0.5239, 0.1707, 0.1288], ["Mo", 0.025, 0.8388, 0.0636], ["Te", 0.6909, 0.5044, 0.9986], ["Te", 0.6913, 0.5049, 0.1289], ["Mo", 0.0254, 0.3388, 0.0644], ["Te", 0.6933, 0.0062, 0.9986], ["Te", 0.6901, 0.0046, 0.1289], ["B", 0.9417, 0.6443, 0.3966], ["O", 0.6574, 0.451, 0.2637], ["O", 0.7084, 0.8414, 0.713], ["Si", 0.2555, 0.6673, 0.5232], ["O", 0.9784, 0.1587, 0.6723], ["B", 0.5377, 0.7888, 0.2695], ["O", 0.8687, 0.2684, 0.6334], ["B", 0.5186, 0.7437, 0.5195], ["O", 0.2838, 0.8813, 0.2342], ["O", 0.8868, 0.7265, 0.6901], ["Si", 0.6265, 0.9587, 0.582], ["O", 0.2292, 0.6964, 0.5777], ["O", 0.6076, 0.306, 0.7295], ["B", 0.2568, 0.8388, 0.3527], ["O", 0.0976, 0.9911, 0.3782], ["B", 0.8951, 0.5004, 0.7737], ["O", 0.1473, 0.2336, 0.7276], ["O", 0.6252, 0.8993, 0.2903], ["Si", 0.6724, 0.3524, 0.6074], ["Si", 0.0868, 0.518, 0.3777], ["O", 0.8112, 0.5766, 0.3954], ["O", 0.1563, 0.3131, 0.5373], ["O", 0.4548, 0.4018, 0.8921], ["O", 0.0856, 0.1027, 0.5897], ["O", 0.4063, 0.5774, 0.3447], ["O", 0.9262, 0.0002, 0.4729], ["O", 0.0908, 0.7996, 0.8451], ["B", 0.1195, 0.5276, 0.2735], ["B", 0.9005, 0.5737, 0.6218], ["Si", 0.0261, 0.0648, 0.3594], ["O", 0.2394, 0.3616, 0.8877], ["O", 0.549, 0.3171, 0.8214], ["B", 0.1102, 0.2949, 0.8853], ["O", 0.032, 0.0164, 0.7088], ["O", 0.6689, 0.1891, 0.7943], ["O", 0.6406, 0.5661, 0.8323], ["O", 0.0438, 0.0711, 0.3006], ["O", 0.4855, 0.943, 0.4573], ["Si", 0.4575, 0.3356, 0.5481], ["O", 0.3824, 0.4047, 0.818], ["O", 0.0763, 0.209, 0.3784], ["Si", 0.696, 0.1215, 0.7478], ["Si", 0.3356, 0.8966, 0.4538], ["Si", 0.4907, 0.5289, 0.4688], ["Si", 0.3722, 0.6171, 0.3961], ["O", 0.1279, 0.4593, 0.6016], ["O", 0.2132, 0.1453, 0.5047], ["O", 0.3932, 0.6743, 0.5196], ["O", 0.4866, 0.6933, 0.6721], ["O", 0.8847, 0.667, 0.6021], ["O", 0.4763, 0.45, 0.2917], ["O", 0.0699, 0.9186, 0.2415], ["O", 0.2325, 0.596, 0.3958], ["B", 0.4185, 0.9332, 0.627], ["O", 0.5792, 0.6837, 0.4912], ["O", 0.8995, 0.1739, 0.4268], ["O", 0.9945, 0.7732, 0.3978], ["O", 0.7899, 0.8173, 0.5163], ["O", 0.434, 0.7782, 0.2463], ["B", 0.003, 0.2534, 0.3999], ["O", 0.7507, 0.7387, 0.4353], ["Si", 0.9929, 0.8441, 0.8292], ["B", 0.7156, 0.7528, 0.4805], ["Si", 0.6368, 0.7846, 0.6619], ["O", 0.5856, 0.5086, 0.4344], ["O", 0.7656, 0.6482, 0.7619], ["O", 0.6879, 0.9905, 0.7614], ["O", 0.8696, 0.967, 0.7673], ["B", 0.3474, 0.3855, 0.8667], ["B", 0.743, 0.4144, 0.2517], ["B", 0.8617, 0.6617, 0.7318], ["O", 0.1189, 0.1418, 0.8048], ["O", 0.8625, 0.5047, 0.2401], ["O", 0.2117, 0.5575, 0.7707], ["O", 0.1614, 0.6635, 0.8742], ["O", 0.6005, 0.1157, 0.7054], ["O", 0.9298, 0.6021, 0.7443], ["B", 0.9147, 0.9178, 0.5096], ["Si", 0.8513, 0.7561, 0.6358], ["O", 0.7555, 0.1566, 0.3033], ["B", 0.6777, 0.186, 0.2759], ["O", 0.0481, 0.3935, 0.7044], ["O", 0.1525, 0.5216, 0.5103], ["O", 0.311, 0.0122, 0.4617], ["O", 0.2244, 0.1806, 0.2299], ["O", 0.0883, 0.4156, 0.253], ["O", 0.5836, 0.2474, 0.647], ["O", 0.3181, 0.8053, 0.3195], ["O", 0.3001, 0.0121, 0.5532], ["B", 0.5957, 0.2221, 0.6937], ["O", 0.5823, 0.9921, 0.3687], ["O", 0.0837, 0.5316, 0.3198], ["O", 0.6466, 0.6272, 0.3503], ["B", 0.0629, 0.092, 0.8487], ["O", 0.7254, 0.2905, 0.5688], ["Si", 0.8223, 0.2389, 0.5771], ["B", 0.2432, 0.9638, 0.5969], ["O", 0.6613, 0.9029, 0.6282], ["B", 0.0846, 0.8746, 0.3729], ["O", 0.5558, 0.0805, 0.279], ["B", 0.7548, 0.6468, 0.811], ["O", 0.2846, 0.096, 0.2883], ["O", 0.7936, 0.4635, 0.6351], ["B", 0.2676, 0.6857, 0.7716], ["O", 0.0046, 0.8774, 0.772], ["O", 0.7136, 0.2917, 0.2504], ["O", 0.2581, 0.773, 0.4877], ["O", 0.9213, 0.898, 0.6177], ["Si", 0.0807, 0.4315, 0.7615], ["Si", 0.7022, 0.6132, 0.4017], ["O", 0.3298, 0.2784, 0.5801], ["O", 0.0201, 0.9687, 0.8601], ["O", 0.0092, 0.5837, 0.3986], ["O", 0.5052, 0.9767, 0.5895], ["O", 0.698, 0.9447, 0.4394], ["O", 0.1885, 0.6387, 0.2477], ["B", 0.0548, 0.1355, 0.7007], ["O", 0.8806, 0.9852, 0.3776], ["O", 0.8357, 0.2143, 0.7273], ["B", 0.9675, 0.9514, 0.7484], ["Si", 0.5254, 0.5873, 0.3154], ["O", 0.0453, 0.166, 0.8811], ["O", 0.2958, 0.8517, 0.3989], ["O", 0.0303, 0.375, 0.3949], ["O", 0.3142, 0.9429, 0.6303], ["B", 0.7553, 0.9336, 0.7464], ["O", 0.1267, 0.9339, 0.6084], ["Si", 0.8491, 0.0234, 0.4308], ["Si", 0.9352, 0.2615, 0.6824], ["O", 0.7788, 0.4421, 0.7957], ["O", 0.5943, 0.8551, 0.5383], ["Si", 0.0942, 0.3989, 0.5473], ["O", 0.4815, 0.7606, 0.4068], ["O", 0.4514, 0.2282, 0.5117], ["Si", 0.3151, 0.0976, 0.5073], ["Si", 0.1882, 0.205, 0.5544], ["B", 0.036, 0.9647, 0.5888], ["Si", 0.5622, 0.9109, 0.4176], ["Si", 0.3842, 0.7361, 0.6869], ["B", 0.156, 0.7363, 0.838], ["O", 0.4531, 0.2774, 0.2464], ["Si", 0.1505, 0.5947, 0.6209], ["B", 0.5293, 0.3916, 0.2674], ["B", 0.3294, 0.1935, 0.2546], ["Si", 0.6255, 0.0201, 0.3134], ["O", 0.6995, 0.7087, 0.6379], ["O", 0.3189, 0.1259, 0.8882], ["O", 0.5859, 0.3975, 0.5792], ["Si", 0.5218, 0.4283, 0.8372], ["O", 0.3799, 0.5274, 0.438], ["O", 0.971, 0.4526, 0.7842], ["O", 0.0483, 0.3577, 0.8962], ["Si", 0.6513, 0.3109, 0.7856], ["O", 0.8507, 0.7286, 0.8408], ["O", 0.7481, 0.0892, 0.5655], ["O", 0.1591, 0.8559, 0.3398], ["O", 0.0166, 0.5861, 0.6293], ["O", 0.2429, 0.6391, 0.6673], ["O", 0.5573, 0.6885, 0.2722], ["B", 0.1226, 0.2354, 0.7757], ["O", 0.0896, 0.3205, 0.7924], ["O", 0.4555, 0.4469, 0.516], ["O", 0.2213, 0.7508, 0.7963], ["O", 0.3739, 0.7515, 0.7448], ["Si", 0.3045, 0.7753, 0.262], ["Si", 0.1411, 0.0556, 0.2665], ["O", 0.0059, 0.9261, 0.5369], ["O", 0.4394, 0.8733, 0.6642], ["O", 0.9428, 0.3134, 0.5418], ["H", 0.8731, 0.5879, 0.2417], ["H", 0.3339, 0.964, 0.2487], ["H", 0.1257, 0.885, 0.2355], ["H", 0.1225, 0.4248, 0.2208], ["H", 0.3903, 0.2074, 0.8953], ["H", 0.9592, 0.3061, 0.8909], ["H", 0.3427, 0.099, 0.8593], ["H", 0.1098, 0.6561, 0.9016]]}, "structure_after_r2scan": {"lattice_angstrom": [[12.271, 0.0, 0.0], [-6.135, 10.627, 0.0], [0.0, 0.0, 27.565]], "sites_fractional": [["Mo", 0.1922, 0.638, 0.0629], ["Te", 0.8596, 0.3042, 0.9986], ["Te", 0.8589, 0.3045, 0.1287], ["Mo", 0.3602, 0.9715, 0.0622], ["Te", 0.0256, 0.6376, 0.9977], ["Te", 0.0265, 0.6388, 0.1284], ["Mo", 0.1918, 0.1376, 0.0637], ["Te", 0.8596, 0.8055, 0.9978], ["Te", 0.8594, 0.8039, 0.1282], ["Mo", 0.3616, 0.4734, 0.063], ["Te", 0.0263, 0.1384, 0.9986], ["Te", 0.0261, 0.1377, 0.1295], ["Mo", 0.5274, 0.8036, 0.0623], ["Te", 0.1932, 0.4713, 0.9985], ["Te", 0.1942, 0.4725, 0.1281], ["Mo", 0.5263, 0.3036, 0.0627], ["Te", 0.1922, 0.9716, 0.9975], ["Te", 0.194, 0.9711, 0.1274], ["Mo", 0.6924, 0.6379, 0.0627], ["Te", 0.3577, 0.3035, 0.9988], ["Te", 0.3609, 0.3062, 0.1277], ["Mo", 0.86, 0.9719, 0.0636], ["Te", 0.5267, 0.6374, 0.9967], ["Te", 0.5275, 0.6389, 0.1285], ["Mo", 0.6917, 0.1375, 0.0633], ["Te", 0.3595, 0.8037, 0.9972], ["Te", 0.361, 0.8043, 0.1266], ["Mo", 0.8596, 0.4716, 0.0632], ["Te", 0.5265, 0.1378, 0.9971], ["Te", 0.5248, 0.1369, 0.1284], ["Mo", 0.0261, 0.8044, 0.0628], ["Te", 0.6929, 0.4709, 0.9975], ["Te", 0.692, 0.4708, 0.1278], ["Mo", 0.0262, 0.3042, 0.0638], ["Te", 0.6944, 0.9722, 0.9978], ["Te", 0.6919, 0.9705, 0.1284], ["B", 0.947, 0.6494, 0.4006], ["O", 0.661, 0.4607, 0.2644], ["O", 0.7033, 0.8466, 0.7124], ["Si", 0.2562, 0.6744, 0.5237], ["O", 0.9722, 0.1649, 0.6708], ["B", 0.5474, 0.7945, 0.2725], ["O", 0.8653, 0.2784, 0.6327], ["B", 0.5188, 0.7517, 0.5204], ["O", 0.3066, 0.8966, 0.233], ["O", 0.8866, 0.7316, 0.6884], ["Si", 0.6253, 0.967, 0.5821], ["O", 0.2281, 0.7032, 0.5778], ["O", 0.6074, 0.3139, 0.7282], ["B", 0.2625, 0.8496, 0.3535], ["O", 0.0998, 0.9955, 0.3824], ["B", 0.8921, 0.5063, 0.7731], ["O", 0.1442, 0.2398, 0.7246], ["O", 0.6321, 0.9062, 0.2938], ["Si", 0.6718, 0.3617, 0.6076], ["Si", 0.0932, 0.5276, 0.3788], ["O", 0.8165, 0.5844, 0.3996], ["O", 0.1541, 0.3197, 0.5382], ["O", 0.4466, 0.4102, 0.8888], ["O", 0.0853, 0.1094, 0.5905], ["O", 0.4162, 0.5933, 0.3458], ["O", 0.9286, 0.0123, 0.4747], ["O", 0.0898, 0.8083, 0.8408], ["B", 0.1244, 0.5425, 0.275], ["B", 0.8993, 0.5816, 0.6216], ["Si", 0.0298, 0.0683, 0.3612], ["O", 0.2313, 0.3704, 0.8823], ["O", 0.5442, 0.3234, 0.8198], ["B", 0.1024, 0.3002, 0.8821], ["O", 0.0268, 0.0222, 0.7067], ["O", 0.6646, 0.1956, 0.7933], ["O", 0.6342, 0.5713, 0.8288], ["O", 0.045, 0.0689, 0.3028], ["O", 0.4895, 0.9556, 0.459], ["Si", 0.4563, 0.3449, 0.5498], ["O", 0.3765, 0.41, 0.8138], ["O", 0.0817, 0.2132, 0.3796], ["Si", 0.691, 0.1274, 0.7472], ["Si", 0.339, 0.9065, 0.4549], ["Si", 0.4934, 0.5372, 0.4704], ["Si", 0.3786, 0.6288, 0.3971], ["O", 0.1257, 0.4668, 0.6017], ["O", 0.2139, 0.1541, 0.506], ["O", 0.3936, 0.6803, 0.5212], ["O", 0.4842, 0.6977, 0.6699], ["O", 0.8828, 0.6733, 0.6005], ["O", 0.4811, 0.4568, 0.2957], ["O", 0.0805, 0.9188, 0.2465], ["O", 0.2389, 0.6074, 0.3972], ["B", 0.4169, 0.9381, 0.6283], ["O", 0.5812, 0.6923, 0.4933], ["O", 0.9053, 0.1848, 0.4265], ["O", 0.0019, 0.7786, 0.4022], ["O", 0.7911, 0.8301, 0.5183], ["O", 0.4407, 0.7784, 0.2508], ["B", 0.0109, 0.2617, 0.3997], ["O", 0.754, 0.747, 0.4383], ["Si", 0.9877, 0.8485, 0.827], ["B", 0.7171, 0.7626, 0.4827], ["Si", 0.6349, 0.7902, 0.6611], ["O", 0.5913, 0.5163, 0.4384], ["O", 0.7621, 0.6534, 0.7593], ["O", 0.6823, 0.996, 0.7603], ["O", 0.8663, 0.9764, 0.7651], ["B", 0.3396, 0.3922, 0.8627], ["B", 0.7412, 0.4176, 0.2515], ["B", 0.8598, 0.6675, 0.7306], ["O", 0.113, 0.1445, 0.8013], ["O", 0.863, 0.5004, 0.2406], ["O", 0.2082, 0.5617, 0.7695], ["O", 0.1434, 0.6584, 0.8704], ["O", 0.595, 0.1204, 0.7045], ["O", 0.9285, 0.6092, 0.7439], ["B", 0.9165, 0.9285, 0.5108], ["Si", 0.8497, 0.7619, 0.6349], ["O", 0.7519, 0.165, 0.3042], ["B", 0.6719, 0.1884, 0.2753], ["O", 0.0434, 0.4006, 0.7033], ["O", 0.1527, 0.529, 0.5104], ["O", 0.3118, 0.0202, 0.464], ["O", 0.2281, 0.1789, 0.2319], ["O", 0.092, 0.4296, 0.2555], ["O", 0.5831, 0.2537, 0.6458], ["O", 0.3257, 0.819, 0.3205], ["O", 0.3019, 0.0242, 0.5559], ["B", 0.5935, 0.2287, 0.693], ["O", 0.5836, 0.0016, 0.37], ["O", 0.0892, 0.5481, 0.3216], ["O", 0.6522, 0.6335, 0.3539], ["B", 0.0586, 0.097, 0.846], ["O", 0.7258, 0.3034, 0.5676], ["Si", 0.8201, 0.2489, 0.5766], ["B", 0.2423, 0.9705, 0.5986], ["O", 0.6609, 0.9096, 0.6274], ["B", 0.0888, 0.8798, 0.3763], ["O", 0.5525, 0.0773, 0.278], ["B", 0.7498, 0.6503, 0.8086], ["O", 0.289, 0.1088, 0.2954], ["O", 0.7926, 0.4721, 0.6356], ["B", 0.2671, 0.6898, 0.7715], ["O", 0.9957, 0.8806, 0.7696], ["O", 0.7003, 0.2918, 0.2504], ["O", 0.2618, 0.7812, 0.4881], ["O", 0.9191, 0.904, 0.617], ["Si", 0.0767, 0.4365, 0.7607], ["Si", 0.7073, 0.6204, 0.4052], ["O", 0.3284, 0.2867, 0.5817], ["O", 0.0131, 0.9728, 0.8571], ["O", 0.0119, 0.5865, 0.4023], ["O", 0.5031, 0.9831, 0.5906], ["O", 0.702, 0.9574, 0.4405], ["O", 0.1931, 0.6539, 0.2496], ["B", 0.0504, 0.1417, 0.6984], ["O", 0.8837, 0.9915, 0.3794], ["O", 0.8301, 0.2201, 0.726], ["B", 0.9628, 0.9582, 0.7466], ["Si", 0.5337, 0.596, 0.3176], ["O", 0.0404, 0.1715, 0.8775], ["O", 0.3022, 0.8635, 0.3999], ["O", 0.0426, 0.384, 0.3938], ["O", 0.3113, 0.9458, 0.6317], ["B", 0.7509, 0.9405, 0.7454], ["O", 0.1252, 0.94, 0.6096], ["Si", 0.8529, 0.0342, 0.4316], ["Si", 0.9306, 0.2685, 0.6818], ["O", 0.7754, 0.4487, 0.7946], ["O", 0.5932, 0.8653, 0.5377], ["Si", 0.0929, 0.4066, 0.5475], ["O", 0.4863, 0.7715, 0.4102], ["O", 0.4514, 0.2378, 0.5134], ["Si", 0.3158, 0.1066, 0.5092], ["Si", 0.1876, 0.2129, 0.5556], ["B", 0.0353, 0.971, 0.5893], ["Si", 0.5656, 0.9227, 0.4192], ["Si", 0.3833, 0.7404, 0.6871], ["B", 0.1495, 0.7394, 0.8356], ["O", 0.4561, 0.2841, 0.2504], ["Si", 0.149, 0.6023, 0.6213], ["B", 0.5331, 0.3993, 0.2698], ["B", 0.3331, 0.1999, 0.259], ["Si", 0.6265, 0.0257, 0.3143], ["O", 0.6979, 0.7148, 0.6369], ["O", 0.2855, 0.1372, 0.8805], ["O", 0.5852, 0.4083, 0.5804], ["Si", 0.5144, 0.434, 0.8346], ["O", 0.3854, 0.5372, 0.4385], ["O", 0.967, 0.4575, 0.7833], ["O", 0.0377, 0.3597, 0.8937], ["Si", 0.6474, 0.3179, 0.7849], ["O", 0.8467, 0.7301, 0.8383], ["O", 0.7448, 0.0989, 0.5654], ["O", 0.1616, 0.8625, 0.3421], ["O", 0.0155, 0.5945, 0.6293], ["O", 0.2412, 0.6462, 0.6675], ["O", 0.573, 0.698, 0.2746], ["B", 0.1191, 0.2396, 0.7731], ["O", 0.0849, 0.3239, 0.7899], ["O", 0.4525, 0.4551, 0.5177], ["O", 0.2235, 0.7571, 0.7958], ["O", 0.3757, 0.7532, 0.745], ["Si", 0.3153, 0.7867, 0.2628], ["Si", 0.1473, 0.0574, 0.2697], ["O", 0.0088, 0.9343, 0.537], ["O", 0.439, 0.8786, 0.6653], ["O", 0.9414, 0.3218, 0.5413], ["H", 0.8803, 0.586, 0.239], ["H", 0.3786, 0.9792, 0.2396], ["H", 0.1396, 0.8943, 0.2345], ["H", 0.122, 0.4349, 0.2226], ["H", 0.3588, 0.2031, 0.8967], ["H", 0.9483, 0.3032, 0.893], ["H", 0.3179, 0.1048, 0.8561], ["H", 0.0893, 0.649, 0.8974]]}, "definitions": "The barrier for holes is the channel's valence edge less the insulator's, and that for electrons is the insulator's conduction edge less the channel's. By our own rule, the glass's valence edge passes over one filled level for every 20 anions, which in oxides usually puts it 0.2 to 0.7 eV under the highest, and with nitrogen can put it further. Its conduction edge passes over up to as many empty levels that are spread over fewer than ten atoms.", "run_times": ["r²SCAN and HSE06 on the channel in our DFT code, 2 runs (3 to 12 atoms): 17 to 235 s each on 16 vCPUs (AMD EPYC, Intel Xeon).", "melt, quench and vibrations of the glass with PET-MAD, 6 runs (121 atoms): 1,122 to 1,188 s each on 4 vCPUs (Intel Xeon).", "r²SCAN relaxation of the glass in our DFT code, 6 runs (121 atoms): 136 to 361 s each on 16 vCPUs (AMD EPYC, Intel Xeon).", "levels of the glass in our DFT code, once with HSE06 and twice with dielectric-dependent PBE0, 6 runs (121 atoms): 180 to 384 s each on 16 vCPUs (AMD EPYC, Intel Xeon).", "melt and quench of the film with PET-MAD, 16 runs (177 atoms): 1,316 to 3,251 s each on 4 vCPUs (AMD EPYC, Intel Xeon).", "relaxation of the sheet on the film with PET-MAD and D3, 16 runs (213 atoms): 492 to 1,033 s each on 4 vCPUs (AMD EPYC, Intel Xeon).", "r²SCAN+rVV10 relaxation of the stack in our DFT code, 16 runs (213 atoms): 92 to 293 s each on 16 vCPUs (AMD EPYC, Intel Xeon)."]}